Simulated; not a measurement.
{"formula": "Y3V2N6", "space_group": "I4/mmm", "property": "plasma frequency and Fermi velocity", "method": {"name": "r²SCAN", "program": "The DFT code and BoltzTraP2 26.3.1", "known_error": "In our tests on 28 metals, its plasma frequencies missed the measured ones by 13% in the median and were mostly too high, most of all in the magnets Fe and FeSn, at 1.7 and 2.6 times the measured."}, "notes": ["BoltzTraP2 interpolated the bands from 975 irreducible k-points. The sums over the Fermi surface are at 300 K, without spin–orbit coupling. The plasma frequency is Drude's, unscreened. All electrons are taken to have one mean free path λ, which isn't calculated. Correlations that make electrons heavier are left out."], "values": {"plasma_frequency_eV": 2.82, "rms_fermi_velocity_1e5_m_per_s": 4.03, "resistivity_times_mean_free_path_1e-16_ohm_m2": 28.2, "lowest_plasma_frequency_eV": 1.04, "highest_plasma_frequency_eV": 3.37, "resistivity_times_mean_free_path_along_best_axis_1e-16_ohm_m2": 20.5, "resistivity_times_mean_free_path_along_worst_axis_1e-16_ohm_m2": 112}, "structure": {"cell": {"a": 3.788, "c": 18.703}, "sites": [["Y", "2a", 0, 0, 0], ["Y", "4e", 0, 0, 0.1768], ["V", "4e", 0, 0, 0.3965], ["N", "4e", 0, 0, 0.3011], ["N", "8g", 0, 0.5, 0.085]], "relaxed_in": "r²SCAN", "starting_structure": "a calculated one from the Open Quantum Materials Database"}, "ground_state": {"method": "r²SCAN", "program": "dft", "energy_above_hull_meV_per_atom": 0, "magnetic_order": "none"}, "notes_on_the_results": {"notes": ["The plasma frequency is 3.37 eV in the ab plane and 1.04 along c, with a root mean square of 2.82. On their own k-mesh, these sums have 0.23 states per eV and atom at the Fermi level.", "The resistivity times λ is 20.5 × 10⁻¹⁶ Ω m² in the ab plane and 112 along c, with a harmonic mean of 28.2."]}, "run_times": {"this_property": ["r²SCAN single point with band energies (11 atoms, 512 k-points, bands at 65 k-points): 15 s on 4 vCPUs (AMD EPYC).", "r²SCAN single point with band energies, 6 runs (11 atoms, 512 k-points): from 9 s (bands at 157 k-points) to 18 s (bands at 975 k-points) on 16 vCPUs (AMD EPYC), summing to 72 s.", "BoltzTraP2, band interpolation and Boltzmann transport, 4 runs (11 atoms, 3 bands): from 2 s (65 irreducible k-points) to 7 s (975 irreducible k-points) on 4 vCPUs, summing to 15 s.", "Together these used 21 vCPU-minutes."]}}